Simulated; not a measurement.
{"material": "NiAl(110) on TaB(111) (CrB structure)", "family": "metal films on borides", "design": {"metal": "NiAl(110)", "substrate": "TaB(111)"}, "interface": "NiAl(110) on TaB(111) (CrB structure)", "metal_structure": "caesium chloride", "model": "A clean film on a clean face, at 0 K. It is strained to a common cell with at least six of its atoms to a layer, and never to a smaller one or a multiple of that, even where the two lattices match, so it usually meets the face at many different sites. The work of adhesion is the work to part them, or twice the metal's surface energy if that is less. The contact angle follows from it by the Young–Dupré equation.", "method": "r²SCAN+rVV10 with PAW at 450 eV, in the DFT code. The learned potential PET-MAD searched for the face's reconstruction and the film's placing, and DFT relaxed the lowest that it found, with the ceramic's lower half held and the film's outer layers rigid. There is no dipole correction. Each material's crystal and surface energy, and an insulator's band edges, were calculated once beforehand, and aren't among this design's timed runs.", "check_against_measurements": {"summary": "The work of adhesion was compared with published wetting, mostly read at second hand (Samsonov 1973, Passerone 2006 and 2007, and others). Nearly all is of liquid drops, whose works were divided by 0.78, the median ratio of the liquids' measured tensions to the calculated surface energies. On 18 pairs, changes were 1.21 J/m² off, against 1.36 for predicting none. All 18 were calculated to wet fully, though 13 were measured at over 90°, perhaps on oxidised faces. Each value is then twice the metal's surface energy, whatever the substrate. With one disputed pair, Cu on TiB₂, the method is no better than predicting no change. The height is unchecked. Those pairs are all on TiB₂, ZrB₂ and HfB₂, so the other borides are unchecked, as are films of Sb, Bi and compounds.", "properties": {"work of adhesion": {"bar": "missed, with an error in a change of 1.21 J/m² where at most 0.45 was allowed, and 55% of signs right where 80% were needed", "least_change_taken_as_resolved": "1.3 J/m²"}}}, "known_limit": "The work to part is the strained film's, while the metal's surface energy is the unstrained one. The contact angle, the cap on the work of adhesion and any interface energy therefore mix the two, and may be biased where the strain changes the film's area by over 5%, as it does in this cell. The size of that bias wasn't calculated.", "warnings": ["The film is perfectly ordered, and none of its elements is let gather at a face. Its contact angle is only formal."], "caution": "Some of these results are doubtful; see the notes after them.", "work_of_adhesion_J_per_m2": 3.74, "work_to_part_J_per_m2": 3.74, "work_to_part_before_sides_relax_J_per_m2": 4.94, "work_to_part_by_PET_MAD_J_per_m2": 3.27, "given_back_as_sides_relax_J_per_m2": {"film": 0.99, "ceramic": 0.21}, "contact_angle_degrees": 30, "metal_surface_energy_J_per_m2": 2.0, "ceramic_surface_energy_mean_of_both_faces_J_per_m2": 3.65, "first_layer_above_highest_ceramic_atom_angstrom": 1.7, "first_layer_to_nearest_ceramic_atom": {"Al–B": {"least_angstrom": 2.17, "mean_angstrom": 2.53, "film_atoms": 10, "film_atoms_near_the_least": 7, "near_means_within_angstrom": 0.35}, "Al–Ta": {"least_angstrom": 2.59, "mean_angstrom": 2.77, "film_atoms": 10, "film_atoms_near_the_least": 10, "near_means_within_angstrom": 0.35}, "Ni–B": {"least_angstrom": 2.04, "mean_angstrom": 2.21, "film_atoms": 10, "film_atoms_near_the_least": 9, "near_means_within_angstrom": 0.35}, "Ni–Ta": {"least_angstrom": 2.48, "mean_angstrom": 2.64, "film_atoms": 10, "film_atoms_near_the_least": 10, "near_means_within_angstrom": 0.35}}, "in_the_top_angstrom_of_a_cell_of_the_bare_face": "2 B and 2 Ta", "area_angstrom2": 122.1, "film_principal_strains": [0.0651, -0.0073], "angle_as_laid_between_film_shortest_in_plane_bond_and_face_shortest_repeat_degrees": 14.8, "k_mesh": [3, 2, 1], "crystals": ["TaB is indexed in Cmcm, with a = 3.272 Å, b = 8.666 Å, c = 3.150 Å, as DFT relaxed it. It started from the Crystallography Open Database's entry 2310099, which PET-MAD relaxed first.", "NiAl is indexed in Pm-3m, with a = 2.857 Å, as DFT relaxed it. It started from the Crystallography Open Database's entry 9008802, which PET-MAD relaxed first."], "structure_relaxed_by_PET_MAD": {"cell_angstrom": [[2.312, 8.785, 0.0], [-13.895, 0.0, 0.0], [0.0, 0.0, 26.27]], "elements": ["B", "B", "B", "B", "B", "B", "Ta", "Ta", "Ta", "Ta", "Ta", "Ta", "Ta", "Ta", "Ta", "Ta", "Ta", "Ta", "B", "B", "B", "B", "B", "B", "B", "B", "B", "B", "B", "B", "Ta", "Ta", "Ta", "Ta", "Ta", "Ta", "Ta", "Ta", "Ta", "Ta", "Ta", "Ta", "B", "B", "B", "B", "B", "B", "B", "B", "B", "B", "B", "B", "Ta", "Ta", "Ta", "Ta", "Ta", "Ta", "Ta", "Ta", "Ta", "Ta", "Ta", "Ta", "B", "B", "B", "B", "B", "B", "B", "B", "B", "B", "B", "B", "Ta", "Ta", "Ta", "Ta", "Ta", "Ta", "Ta", "Ta", "Ta", "Ta", "Ta", "Ta", "B", "B", "B", "B", "B", "B", "Al", "Al", "Al", "Al", "Al", "Al", "Al", "Al", "Al", "Al", "Ni", "Ni", "Ni", "Ni", "Ni", "Ni", "Ni", "Ni", "Ni", "Ni", "Al", "Al", "Al", "Al", "Al", "Al", "Al", "Al", "Al", "Al", "Ni", "Ni", "Ni", "Ni", "Ni", "Ni", "Ni", "Ni", "Ni", "Ni", "Al", "Al", "Al", "Al", "Al", "Al", "Al", "Al", "Al", "Al", "Ni", "Ni", "Ni", "Ni", "Ni", "Ni", "Ni", "Ni", "Ni", "Ni", "Al", "Al", "Al", "Al", "Al", "Al", "Al", "Al", "Al", "Al", "Ni", "Ni", "Ni", "Ni", "Ni", "Ni", "Ni", "Ni", "Ni", "Ni"], "positions_angstrom": [[-3.413, 3.931, 5.5], [-8.044, 3.931, 5.5], [-12.676, 3.931, 5.5], [-2.257, 8.323, 5.5], [-6.889, 8.323, 5.5], [-11.52, 8.323, 5.5], [0.015, 1.878, 5.654], [-4.616, 1.878, 5.654], [-9.248, 1.878, 5.654], [1.171, 6.27, 5.654], [-3.461, 6.27, 5.654], [-8.092, 6.27, 5.654], [-2.282, 0.153, 6.122], [-6.914, 0.153, 6.122], [-11.545, 0.153, 6.122], [-1.126, 4.546, 6.122], [-5.758, 4.546, 6.122], [-10.39, 4.546, 6.122], [-2.376, 2.531, 6.036], [-7.007, 2.531, 6.036], [-11.639, 2.531, 6.036], [-1.22, 6.923, 6.036], [-5.851, 6.923, 6.036], [-10.483, 6.923, 6.036], [-3.39, 1.636, 7.627], [-8.022, 1.636, 7.627], [-12.654, 1.636, 7.627], [-2.234, 6.029, 7.627], [-6.866, 6.029, 7.627], [-11.498, 6.029, 7.627], [-3.495, 4.016, 7.821], [-8.126, 4.016, 7.821], [-12.758, 4.016, 7.821], [-2.339, 8.408, 7.821], [-6.97, 8.408, 7.821], [-11.602, 8.408, 7.821], [-1.14, 2.262, 8.265], [-5.771, 2.262, 8.265], [-10.403, 2.262, 8.265], [0.016, 6.654, 8.265], [-4.616, 6.654, 8.265], [-9.247, 6.654, 8.265], [-2.41, 0.248, 8.452], [-7.042, 0.248, 8.452], [-11.674, 0.248, 8.452], [-1.254, 4.64, 8.452], [-5.886, 4.64, 8.452], [-10.518, 4.64, 8.452], [-2.232, 3.762, 9.843], [-6.865, 3.754, 9.849], [-11.498, 3.762, 9.841], [-1.073, 8.154, 9.851], [-5.698, 8.14, 9.848], [-10.329, 8.159, 9.834], [-3.49, 1.741, 10.027], [-8.129, 1.731, 10.016], [-12.758, 1.743, 10.012], [-2.339, 6.129, 10.032], [-6.969, 6.124, 10.021], [-11.61, 6.141, 9.999], [1.172, 8.794, 10.478], [-3.451, 8.764, 10.477], [-8.081, 8.774, 10.468], [0.002, 4.401, 10.495], [-4.628, 4.371, 10.467], [-9.26, 4.382, 10.46], [-1.25, 2.384, 10.651], [-5.889, 2.367, 10.657], [-10.516, 2.372, 10.657], [-0.106, 6.782, 10.636], [-4.71, 6.748, 10.655], [-9.352, 6.767, 10.64], [-2.188, 1.521, 12.053], [-6.844, 1.488, 11.98], [-11.47, 1.503, 12.0], [-1.058, 5.919, 12.09], [-5.71, 5.866, 12.035], [-10.351, 5.897, 11.961], [-2.349, 3.84, 12.232], [-7.012, 3.836, 12.272], [-11.645, 3.861, 12.212], [-1.158, 8.274, 12.264], [-5.754, 8.209, 12.245], [-10.398, 8.256, 12.215], [0.047, 2.126, 12.613], [-4.618, 2.138, 12.638], [-9.239, 2.1, 12.623], [1.2, 6.577, 12.547], [-3.46, 6.434, 12.66], [-8.101, 6.464, 12.609], [-1.174, 0.132, 12.87], [-5.748, 0.052, 12.846], [-10.412, 0.059, 12.854], [-0.064, 4.571, 12.907], [-4.768, 4.486, 12.797], [-9.407, 4.514, 12.804], [-1.487, 12.906, 14.712], [-4.58, 10.166, 14.21], [-5.984, 6.016, 14.407], [-6.77, 10.868, 15.225], [-9.002, 7.687, 14.798], [-8.627, 12.569, 14.85], [-11.287, 9.1, 14.744], [-13.112, 5.542, 14.89], [-13.77, 10.644, 14.461], [-1.824, 7.09, 14.79], [-1.496, 4.574, 14.671], [-2.172, 9.47, 14.729], [-4.236, 7.863, 14.657], [-3.739, 12.343, 14.699], [-6.781, 8.563, 14.587], [-8.495, 4.528, 14.647], [-9.166, 10.23, 14.087], [-10.537, 5.969, 13.991], [-10.994, 11.884, 14.839], [-13.55, 8.116, 14.719], [-2.902, 5.591, 16.782], [-2.974, 10.858, 16.65], [-5.268, 7.295, 16.751], [-5.177, 12.645, 16.748], [-7.626, 9.004, 16.846], [-9.9, 5.703, 16.604], [-9.84, 10.841, 16.691], [-12.232, 7.378, 16.751], [-12.209, 12.595, 16.797], [-0.707, 9.091, 16.727], [-0.623, 11.77, 16.739], [-2.968, 8.186, 16.82], [-5.194, 4.741, 16.751], [-5.228, 9.729, 16.65], [-7.554, 6.476, 16.573], [-7.538, 12.058, 16.936], [-9.978, 8.307, 16.849], [-12.182, 4.657, 16.852], [-12.327, 10.006, 16.679], [-14.488, 6.415, 16.737], [-1.807, 12.611, 18.749], [-4.121, 9.097, 18.749], [-6.435, 5.583, 18.749], [-6.438, 10.854, 18.749], [-8.752, 7.34, 18.749], [-8.754, 12.611, 18.749], [-11.068, 9.097, 18.749], [-13.383, 5.583, 18.749], [-13.385, 10.854, 18.749], [-1.804, 7.34, 18.749], [-1.803, 4.704, 18.749], [-1.805, 9.975, 18.749], [-4.12, 6.461, 18.749], [-4.122, 11.732, 18.749], [-6.436, 8.218, 18.749], [-8.75, 4.704, 18.749], [-8.753, 9.975, 18.749], [-11.067, 6.461, 18.749], [-11.07, 11.732, 18.749], [-13.384, 8.218, 18.749], [-2.961, 5.583, 20.77], [-2.964, 10.854, 20.77], [-5.278, 7.34, 20.77], [-5.28, 12.611, 20.77], [-7.595, 9.097, 20.77], [-9.909, 5.583, 20.77], [-9.911, 10.854, 20.77], [-12.226, 7.34, 20.77], [-12.228, 12.611, 20.77], [-0.647, 9.097, 20.77], [-0.648, 11.732, 20.77], [-2.962, 8.218, 20.77], [-5.277, 4.704, 20.77], [-5.279, 9.975, 20.77], [-7.593, 6.461, 20.77], [-7.596, 11.732, 20.77], [-9.91, 8.218, 20.77], [-12.224, 4.704, 20.77], [-12.227, 9.975, 20.77], [-14.541, 6.461, 20.77]]}, "structure_relaxed_by_DFT": {"cell_angstrom": [[2.312, 8.785, 0.0], [-13.895, 0.0, 0.0], [0.0, 0.0, 26.27]], "elements": ["B", "B", "B", "B", "B", "B", "Ta", "Ta", "Ta", "Ta", "Ta", "Ta", "Ta", "Ta", "Ta", "Ta", "Ta", "Ta", "B", "B", "B", "B", "B", "B", "B", "B", "B", "B", "B", "B", "Ta", "Ta", "Ta", "Ta", "Ta", "Ta", "Ta", "Ta", "Ta", "Ta", "Ta", "Ta", "B", "B", "B", "B", "B", "B", "B", "B", "B", "B", "B", "B", "Ta", "Ta", "Ta", "Ta", "Ta", "Ta", "Ta", "Ta", "Ta", "Ta", "Ta", "Ta", "B", "B", "B", "B", "B", "B", "B", "B", "B", "B", "B", "B", "Ta", "Ta", "Ta", "Ta", "Ta", "Ta", "Ta", "Ta", "Ta", "Ta", "Ta", "Ta", "B", "B", "B", "B", "B", "B", "Al", "Al", "Al", "Al", "Al", "Al", "Al", "Al", "Al", "Al", "Ni", "Ni", "Ni", "Ni", "Ni", "Ni", "Ni", "Ni", "Ni", "Ni", "Al", "Al", "Al", "Al", "Al", "Al", "Al", "Al", "Al", "Al", "Ni", "Ni", "Ni", "Ni", "Ni", "Ni", "Ni", "Ni", "Ni", "Ni", "Al", "Al", "Al", "Al", "Al", "Al", "Al", "Al", "Al", "Al", "Ni", "Ni", "Ni", "Ni", "Ni", "Ni", "Ni", "Ni", "Ni", "Ni", "Al", "Al", "Al", "Al", "Al", "Al", "Al", "Al", "Al", "Al", "Ni", "Ni", "Ni", "Ni", "Ni", "Ni", "Ni", "Ni", "Ni", "Ni"], "positions_angstrom": [[-3.413, 3.931, 5.5], [-8.044, 3.931, 5.5], [-12.676, 3.931, 5.5], [-2.257, 8.323, 5.5], [-6.889, 8.323, 5.5], [-11.52, 8.323, 5.5], [0.015, 1.878, 5.654], [-4.616, 1.878, 5.654], [-9.248, 1.878, 5.654], [1.171, 6.27, 5.654], [-3.461, 6.27, 5.654], [-8.092, 6.27, 5.654], [-2.282, 0.153, 6.122], [-6.914, 0.153, 6.122], [-11.545, 0.153, 6.122], [-1.126, 4.546, 6.122], [-5.758, 4.546, 6.122], [-10.39, 4.546, 6.122], [-2.376, 2.531, 6.036], [-7.007, 2.531, 6.036], [-11.639, 2.531, 6.036], [-1.22, 6.923, 6.036], [-5.851, 6.923, 6.036], [-10.483, 6.923, 6.036], [-3.39, 1.636, 7.627], [-8.022, 1.636, 7.627], [-12.654, 1.636, 7.627], [-2.234, 6.029, 7.627], [-6.866, 6.029, 7.627], [-11.498, 6.029, 7.627], [-3.495, 4.016, 7.821], [-8.126, 4.016, 7.821], [-12.758, 4.016, 7.821], [-2.339, 8.408, 7.821], [-6.97, 8.408, 7.821], [-11.602, 8.408, 7.821], [-1.14, 2.262, 8.265], [-5.771, 2.262, 8.265], [-10.403, 2.262, 8.265], [0.016, 6.654, 8.265], [-4.616, 6.654, 8.265], [-9.247, 6.654, 8.265], [-2.41, 0.248, 8.452], [-7.042, 0.248, 8.452], [-11.674, 0.248, 8.452], [-1.254, 4.64, 8.452], [-5.886, 4.64, 8.452], [-10.518, 4.64, 8.452], [-2.238, 3.763, 9.842], [-6.876, 3.753, 9.85], [-11.508, 3.765, 9.845], [-1.078, 8.156, 9.853], [-5.703, 8.139, 9.845], [-10.339, 8.16, 9.836], [-3.508, 1.748, 10.027], [-8.142, 1.735, 10.022], [-12.77, 1.751, 10.019], [-2.354, 6.133, 10.041], [-6.987, 6.129, 10.028], [-11.626, 6.149, 10.005], [1.164, 8.8, 10.474], [-3.454, 8.778, 10.487], [-8.089, 8.786, 10.473], [-0.003, 4.407, 10.494], [-4.642, 4.384, 10.474], [-9.269, 4.394, 10.469], [-1.26, 2.39, 10.652], [-5.9, 2.377, 10.659], [-10.524, 2.383, 10.66], [-0.121, 6.787, 10.64], [-4.72, 6.761, 10.662], [-9.361, 6.772, 10.634], [-2.191, 1.521, 12.076], [-6.855, 1.484, 12.004], [-11.463, 1.505, 12.018], [-1.084, 5.914, 12.119], [-5.726, 5.876, 12.062], [-10.362, 5.902, 11.974], [-2.358, 3.854, 12.232], [-7.025, 3.84, 12.263], [-11.649, 3.882, 12.221], [-1.154, 8.283, 12.26], [-5.769, 8.226, 12.234], [-10.399, 8.279, 12.211], [0.05, 2.134, 12.614], [-4.624, 2.145, 12.634], [-9.24, 2.12, 12.631], [1.18, 6.583, 12.566], [-3.473, 6.453, 12.666], [-8.11, 6.486, 12.599], [-1.191, 0.153, 12.875], [-5.758, 0.063, 12.871], [-10.424, 0.08, 12.871], [-0.082, 4.569, 12.931], [-4.788, 4.506, 12.836], [-9.425, 4.539, 12.845], [-1.477, 12.891, 14.72], [-4.56, 10.19, 14.248], [-5.976, 6.053, 14.406], [-6.752, 10.911, 15.255], [-8.991, 7.71, 14.796], [-8.609, 12.605, 14.84], [-11.296, 9.068, 14.742], [-13.117, 5.554, 14.903], [-13.792, 10.646, 14.464], [-1.816, 7.094, 14.764], [-1.489, 4.589, 14.648], [-2.182, 9.468, 14.708], [-4.24, 7.876, 14.66], [-3.731, 12.4, 14.656], [-6.798, 8.62, 14.568], [-8.458, 4.624, 14.656], [-9.17, 10.227, 14.089], [-10.55, 6.025, 14.001], [-10.988, 11.883, 14.835], [-13.57, 8.158, 14.714], [-2.902, 5.609, 16.758], [-2.975, 10.883, 16.631], [-5.274, 7.293, 16.755], [-5.169, 12.645, 16.738], [-7.63, 9.008, 16.836], [-9.901, 5.748, 16.596], [-9.832, 10.866, 16.693], [-12.242, 7.405, 16.742], [-12.207, 12.615, 16.788], [-0.707, 9.119, 16.721], [-0.616, 11.78, 16.752], [-2.968, 8.202, 16.813], [-5.19, 4.742, 16.758], [-5.219, 9.708, 16.657], [-7.542, 6.458, 16.545], [-7.548, 12.138, 16.922], [-9.988, 8.328, 16.847], [-12.184, 4.684, 16.858], [-12.324, 10.039, 16.664], [-14.491, 6.44, 16.737], [-1.81, 12.625, 18.742], [-4.124, 9.111, 18.742], [-6.438, 5.597, 18.742], [-6.441, 10.868, 18.742], [-8.755, 7.354, 18.742], [-8.757, 12.625, 18.742], [-11.072, 9.111, 18.742], [-13.386, 5.597, 18.742], [-13.388, 10.868, 18.742], [-1.807, 7.354, 18.742], [-1.806, 4.718, 18.742], [-1.808, 9.99, 18.742], [-4.123, 6.475, 18.742], [-4.125, 11.746, 18.742], [-6.439, 8.232, 18.742], [-8.754, 4.718, 18.742], [-8.756, 9.99, 18.742], [-11.07, 6.475, 18.742], [-11.073, 11.746, 18.742], [-13.387, 8.232, 18.742], [-2.964, 5.597, 20.762], [-2.967, 10.868, 20.762], [-5.281, 7.354, 20.762], [-5.284, 12.625, 20.762], [-7.598, 9.111, 20.762], [-9.912, 5.597, 20.762], [-9.914, 10.868, 20.762], [-12.229, 7.354, 20.762], [-12.231, 12.625, 20.762], [-0.65, 9.111, 20.762], [-0.652, 11.746, 20.762], [-2.966, 8.232, 20.762], [-5.28, 4.718, 20.762], [-5.282, 9.99, 20.762], [-7.596, 6.475, 20.762], [-7.599, 11.746, 20.762], [-9.913, 8.232, 20.762], [-12.227, 4.718, 20.762], [-12.23, 9.99, 20.762], [-14.544, 6.475, 20.762]]}, "notes_on_the_results": {"warnings": ["The first layer's atoms have moved sideways against one another by 0.6 Å in rms, so that layer has turned or rearranged under the rest of the film, and the results are for that structure. In PET-MAD this placing takes 3.27 J/m² to part, against a median of 3.19 for all 16."]}, "run_times": ["search of a film's placings with PET-MAD (176 atoms): 175 s on 16 vCPUs (AMD EPYC).", "r²SCAN+rVV10 relaxation of a slab, 5 runs (80 to 176 atoms): 47 to 899 s each on 16 vCPUs (AMD EPYC, Intel Xeon)."]}